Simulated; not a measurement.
{"formula": "CaPd2Pt3", "space_group": "P6/mmm", "property": "electric field gradients and quadrupole couplings", "method": {"name": "r²SCAN", "program": "our DFT code", "known_error": "These runs use's own PAW data, which differ from the ground state's."}, "notes": ["The gradients are for atoms at rest. Vzz is the tensor's principal value of largest size. A coupling is the size of eQVzz/h, for the isotope's tabulated quadrupole moment Q (Stone, IAEA, INDC(NDS)-0833, 2021).", "Spin–orbit coupling is left out, which can move the gradients at and beside Pt. In our tests it moved some heavy elements' by next to nothing, and Bi's in Bi₂Se₃ by over half.", "We haven't compared a gradient at Pt with measurement, so the known error doesn't cover it."], "caution": "Some of these results are doubtful; see the notes after them.", "structure": {"cell": {"a": 5.313, "c": 4.416}, "sites": [["Ca", "1a", 0, 0, 0], ["Pd", "2c", "1/3", "2/3", 0], ["Pt", "3g", 0.5, 0, 0.5]], "relaxed_in": "r²SCAN", "starting_structure": "a calculated one from the Alexandria database"}, "values": {"sites": {"Ca": {"Vzz_1e21_V_per_m2": 2.32, "asymmetry": 0.0, "isotope": "43Ca", "quadrupole_coupling_size_MHz": 2.29, "highest_NQR_line_MHz": 0.491}, "Pd": {"Vzz_1e21_V_per_m2": -2.49, "asymmetry": 0.0, "isotope": "105Pd", "quadrupole_coupling_size_MHz": 39.8, "highest_NQR_line_MHz": 11.9}, "Pt": {"Vzz_1e21_V_per_m2": -11.8, "asymmetry": 0.75, "Vzz_axis": "at right angles to c"}}}, "ground_state": {"method": "r²SCAN", "program": "our DFT code", "energy_above_hull_meV_per_atom": 11, "magnetic_order": "none"}, "notes_on_the_results": {"notes": ["By Löwdin's projections in our DFT code, Pt's d orbitals hold 8.97 electrons, and dxy + dx²−y² − (dxz + dyz)/2 − dz² is +0.23, with z along the axis of Vzz. These counts move charge from anions to cations, so they compare only between sites with like neighbours, and to about 0.03 electron. A positive imbalance makes Vzz more positive, but uneven p orbitals, which aren't counted, often outweigh it.", "The gradient at Pd and Pt is what is left of large parts that cancel. In our repeats of gradients over 0.3 × 10²¹ V/m² that passed our other checks, our DFT code's and VASP's sizes differed by over a quarter at 3 of 36 sites of Pd.", "At Ca and Pd, a coarser mesh of k-points may change the gradient by up to a quarter, or by 0.04 × 10²¹ V/m² where it is small."]}, "run_times": {"this_property": ["Our DFT code, r²SCAN single point with electric field gradients (6 atoms, 4,864 k-points): 53 s on 4 vCPUs (Intel Xeon).", "Our DFT code, r²SCAN single point with electric field gradients on a coarser k-mesh as a check (6 atoms, 2,160 k-points): 27 s on 4 vCPUs (Intel Xeon).", "Our DFT code, r²SCAN single point (6 atoms, 1,100 k-points): 13 s on 4 vCPUs (AMD EPYC).", "Together these used 6.2 vCPU-minutes."]}}